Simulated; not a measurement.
{"formula": "Ag2PbTiF8", "space_group": "P2/m", "property": "electric field gradients and quadrupole couplings", "method": {"name": "r²SCAN", "program": "dft", "known_error": "In our tests on 74 crystals, 83 quadrupole couplings of various elements lay typically 10% from the measured ones, and within 25% four times in five, though small ones can be far off."}, "notes": ["The gradients are for atoms at rest. Vzz is the tensor's principal value of largest size. A coupling is the size of eQVzz/h, for the isotope's tabulated quadrupole moment Q (Stone, IAEA, INDC(NDS)-0833, 2021). A site's number counts its element's sites in the structure's order.", "Spin–orbit coupling is left out, which can move the gradients at and beside Pb. In our tests it moved some heavy elements' by next to nothing, and Bi's in Bi₂Se₃ by over half.", "We haven't compared a gradient at Pb with measurement, so the known error doesn't cover it.", "The remaining notes are on the crystal's structure and ground state.", "r²SCAN puts Cu's and Ag's filled d levels too high, so such a compound's gap is typically 1 to 2 eV too narrow, and can close."], "caution": "Some of these results are doubtful; see the notes after them.", "values": {"sites": {"Ag": {"Vzz_1e21_V_per_m2": 10.4, "asymmetry": 0.05}, "Pb": {"Vzz_1e21_V_per_m2": -22.8, "asymmetry": 0.23}, "Ti": {"Vzz_1e21_V_per_m2": 4.27, "asymmetry": 0.57, "Vzz_axis": "at 72° to its shortest bond (to F)", "isotope": "49Ti", "quadrupole_coupling_size_MHz": 25.5, "highest_NQR_line_MHz": 5.28}, "F1": {"Vzz_1e21_V_per_m2": -2.05, "asymmetry": 0.38}, "F2": {"Vzz_1e21_V_per_m2": 4.91, "asymmetry": 0.52}, "F3": {"Vzz_1e21_V_per_m2": 4.8, "asymmetry": 0.84}}}, "structure": {"cell": {"a": 4.399, "b": 7.411, "c": 5.56, "beta": 96.06}, "sites": [["Ag", "2i", 0, 0.254, 0], ["Pb", "1g", 0.5, 0, 0.5], ["Ti", "1h", 0.5, 0.5, 0.5], ["F", "2m", 0.0014, 0, 0.2576], ["F", "2n", 0.1403, 0.5, 0.292], ["F", "4o", 0.376, 0.3108, 0.6964]], "relaxed_in": "r²SCAN", "starting_structure": "a calculated one from the Alexandria database"}, "ground_state": {"method": "r²SCAN", "program": "dft", "energy_above_hull_meV_per_atom": 53, "magnetic_order": "none"}, "notes_on_the_results": {"notes": ["Where the asymmetry is near 1, Vzz's sign and axis say little."]}, "run_times": {"this_property": ["r²SCAN single point with electric field gradients (12 atoms, 224 k-points): 31 s on 4 vCPUs (Intel Xeon)."]}}